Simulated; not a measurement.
{"material": "amorphous Sb₄₆Sn₁₄Te₂₁S₁₉", "family": "selector and phase-change alloys", "design": {"base": "Sb", "second": "Te", "second_percent": 21, "third": "Sn", "third_percent": 14, "fourth": "S", "fourth_percent": 19}, "nominal_atomic_percent": {"S": 19.0, "Sb": 46.0, "Sn": 14.0, "Te": 21.0}, "method": "One cell of this glass, which learned potentials quenched from the melt and DFT then relaxed. One cell's values scatter about the glass's. The melts were cooled under a load, which was chosen to bring six trial glasses near their measured densities. So fast a quench leaves more disorder than a real glass has, and the composition may really crystallise or unmix. The cells were relaxed in r²SCAN+rVV10 at one k-point, without spin, first by VASP and then more tightly by our DFT code, which moved this cell's atoms by up to 0.84 Å. The density, the neighbours, the spectrum and HSE06's levels are our DFT code's, of the cells as it left them. The moduli, the formation energy and any dielectric constant are VASP's, of the cells as VASP had left them. A cell counts as relaxed if no force is over 0.15 eV/Å. A learned potential proposes how the ions follow a strain or a field, and directions in which it slides are pinned. That can leave one cell's modulus a fifth too high. The moduli are Voigt's averages, an upper bound. Neighbours are counted within 0.4 Å of the sum of their covalent radii but not across four-membered rings, and their means are over the atoms. The mean bond length averages each kind of bond's median. The formation energy is from the elements' crystals and molecules, whose runs had their own cutoff and k-meshes, with no correction. The electrons' responses are plain r²SCAN's. The spectrum is our DFT code's, of independent electrons on a 2×2×2 mesh, with the empty bands raised by HSE06's shift. Tauc's line is fitted where α is 100,000 to 400,000 per cm. The index is at 1550 nm, from that spectrum alone. The index leaves out the defects' absorption, below the Tauc gap or under 0.25 eV in r²SCAN. A nearly gapless cell's index can be a fifth from the others'. In plain r²SCAN this cell's gap is 0.33 eV at Γ, but 0.12 eV on the spectrum's mesh, so a gap at Γ overstates its band gap.", "check_against_measurements": {"summary": "Against measurements on chalcogenide films and glasses, this method's mean error, and its root-mean-square error in a change, were: density 3% low and 4% (32 cases, and 1 with no value); Young's modulus 14% low and 20% (32 cases); index 7% high and 11% (18 cases); dielectric constant κ 4% high and 24% (8 cases, and 2 with no value); Tauc gap 22% low and 29% (27 cases). Over amorphous materials of all sorts, they were 1% high and 2% for 50 bond lengths, and 1% high and 13% for 53 coordination numbers. Between like materials the Tauc gap did no better than predicting no change. There were too few cases to judge dielectric constant κ. No formation energy or thermal conductivity was compared. The check didn't have our DFT code's relaxation, spectra and levels, so the errors with those are untested.", "properties": {"density": {"bar": "met", "least_change_taken_as_resolved": "10%"}, "Young's modulus": {"bar": "missed, with an error in a change of 20%, against a bar of 13% and 44% for predicting no change", "least_change_taken_as_resolved": "22%"}, "refractive index": {"bar": "missed, with an error in a change of 11%, against a bar of 3.5% and 22% for predicting no change", "least_change_taken_as_resolved": "13%"}, "mean bond length": {"bar": "missed, with an error in a change of 2.7% among films, against a bar of 2% and 22% for predicting no change", "least_change_taken_as_resolved": "4%"}, "mean coordination number": {"bar": "missed, with an error in a change of 13% (15% among films), against a bar of 10% and 69% for predicting no change", "least_change_taken_as_resolved": "17%"}}, "failed": {"Tauc gap, between like materials": "an error in a change of 29%, against a bar of 9% and 24% for predicting no change"}}, "atoms_in_the_cell": {"S": 19, "Sb": 46, "Sn": 14, "Te": 21}, "density_g_per_cm3": 5.662, "youngs_modulus_gpa": null, "mean_coordination": 2.8, "mean_bond_length_angstrom": 2.798, "formation_energy_ev_per_atom": -0.07, "refractive_index": 5.218, "tauc_gap_ev": 0.297, "bulk_modulus_gpa": null, "shear_modulus_gpa": null, "hse06_gap_between_levels_at_gamma_ev": 0.492, "failures": [], "structure_from_the_learned_potential": {"cubic_cell_side_angstrom": 14.471, "positions_angstrom": {"S": [[2.345, 8.139, 8.027], [7.705, 3.618, 1.198], [8.658, 4.539, 11.661], [7.02, 11.307, 5.334], [12.612, 7.022, 1.035], [1.725, 11.302, 3.613], [6.768, 3.067, 8.868], [9.332, 6.601, 14.298], [10.602, 9.835, 13.831], [13.022, 4.08, 3.253], [12.872, 1.798, 11.754], [0.275, 6.004, 6.04], [1.252, 5.225, 1.77], [10.141, 7.656, 10.989], [7.488, 0.178, 3.487], [10.158, 14.435, 5.808], [11.272, 7.14, 4.358], [9.595, 8.451, 7.528], [9.898, 2.554, 3.876]], "Sb": [[7.823, 2.234, 10.919], [13.464, 6.647, 3.357], [5.336, 8.058, 5.975], [1.778, 8.156, 0.937], [11.531, 3.679, 9.456], [0.542, 13.089, 6.705], [3.257, 10.579, 0.39], [3.194, 4.243, 14.418], [0.68, 2.757, 11.222], [4.655, 14.272, 6.19], [7.904, 8.25, 4.674], [13.643, 14.296, 8.966], [4.627, 11.002, 6.573], [4.809, 11.515, 10.997], [6.138, 5.475, 7.1], [0.408, 6.014, 12.154], [4.106, 0.426, 12.942], [13.435, 6.853, 9.776], [1.498, 12.675, 1.554], [5.601, 0.814, 0.972], [6.505, 10.551, 8.895], [14.281, 8.624, 13.349], [9.907, 4.37, 2.117], [10.009, 12.134, 0.17], [4.441, 10.07, 2.988], [12.726, 12.295, 4.674], [9.997, 0.027, 3.294], [1.2, 5.809, 8.314], [4.234, 3.012, 2.421], [7.116, 12.47, 14.2], [7.713, 5.319, 4.654], [0.766, 12.958, 12.415], [4.074, 6.984, 14.032], [9.064, 12.213, 6.529], [13.234, 0.216, 13.641], [5.804, 9.974, 13.299], [1.727, 0.202, 10.281], [3.051, 6.919, 11.323], [1.924, 0.99, 5.872], [3.606, 1.708, 8.146], [5.862, 5.435, 2.439], [0.487, 9.548, 9.265], [5.093, 3.067, 12.497], [6.477, 13.749, 11.685], [10.686, 13.547, 12.281], [6.045, 2.008, 4.891]], "Sn": [[11.854, 7.094, 6.821], [13.796, 4.613, 0.173], [11.045, 9.565, 9.371], [8.593, 9.19, 12.309], [13.949, 10.068, 3.22], [0.953, 2.856, 2.944], [1.208, 8.387, 5.692], [10.317, 8.351, 1.538], [8.596, 6.56, 9.107], [8.289, 1.901, 7.109], [7.146, 5.323, 13.756], [10.924, 5.422, 12.617], [6.984, 12.194, 2.883], [12.189, 2.487, 5.14]], "Te": [[13.248, 11.861, 10.682], [1.976, 9.727, 11.838], [9.093, 11.508, 10.541], [6.956, 8.797, 2.005], [10.36, 4.346, 6.963], [3.72, 7.256, 3.745], [6.127, 7.93, 10.008], [13.268, 0.152, 3.087], [10.14, 11.337, 3.727], [7.148, 13.762, 8.102], [3.646, 4.118, 10.363], [14.11, 2.963, 8.421], [3.97, 3.898, 6.169], [2.406, 11.845, 8.455], [10.177, 1.13, 9.42], [13.234, 9.811, 6.739], [1.037, 1.955, 14.449], [4.235, 13.583, 2.762], [9.075, 0.887, 13.878], [13.558, 11.337, 0.59], [11.229, 2.915, 0.08]]}}, "structure_relaxed_by_dft": {"cubic_cell_side_angstrom": 14.572, "positions_angstrom": {"S": [[2.239, 8.375, 7.894], [7.651, 3.819, 1.2], [8.728, 4.619, 11.614], [7.195, 11.017, 5.465], [12.625, 7.086, 1.027], [1.605, 11.613, 3.531], [6.968, 2.954, 8.583], [9.55, 6.649, 14.231], [10.826, 9.964, 14.01], [12.926, 4.249, 3.447], [13.079, 2.097, 11.843], [0.156, 6.338, 6.002], [1.104, 5.269, 1.804], [10.331, 7.78, 10.969], [7.808, 14.388, 3.755], [10.76, 14.189, 5.936], [11.265, 7.449, 4.342], [9.421, 8.64, 7.516], [9.849, 2.433, 3.792]], "Sb": [[8.055, 2.274, 10.977], [13.409, 6.744, 3.362], [5.259, 7.85, 6.06], [1.942, 8.261, 0.678], [11.817, 4.017, 9.431], [0.105, 13.432, 6.657], [3.336, 10.785, 0.36], [3.541, 4.296, 0.251], [0.87, 2.76, 11.272], [4.316, 14.201, 6.358], [7.812, 8.02, 4.668], [13.576, 0.085, 9.06], [4.94, 10.721, 6.506], [4.727, 11.853, 10.94], [6.363, 5.138, 7.501], [0.279, 6.057, 12.178], [4.293, 0.469, 13.334], [13.501, 6.737, 9.707], [1.313, 13.372, 1.795], [5.798, 0.731, 1.252], [6.536, 10.561, 9.091], [14.523, 8.717, 13.237], [9.918, 4.335, 2.238], [10.034, 12.188, 0.191], [4.656, 9.859, 2.788], [12.879, 11.738, 4.244], [10.225, 14.149, 3.501], [1.287, 6.062, 8.21], [4.229, 2.505, 2.982], [7.105, 12.378, 14.324], [7.764, 5.107, 4.908], [0.568, 12.967, 12.582], [4.068, 6.923, 13.81], [9.252, 12.2, 6.702], [13.356, 0.398, 13.664], [5.55, 10.148, 13.172], [1.579, 0.06, 10.349], [2.976, 6.641, 11.19], [1.826, 1.045, 6.013], [3.445, 1.431, 8.455], [5.756, 4.968, 2.672], [0.336, 9.934, 9.259], [5.354, 3.083, 12.912], [6.564, 13.879, 11.931], [10.853, 13.703, 12.425], [5.739, 1.906, 5.352]], "Sn": [[11.82, 7.463, 6.827], [13.973, 4.473, 0.129], [10.915, 9.821, 9.38], [8.748, 9.102, 12.567], [14.428, 9.932, 2.598], [0.949, 3.566, 3.795], [1.051, 8.742, 5.627], [10.395, 8.343, 1.52], [8.67, 6.768, 9.163], [8.714, 1.702, 7.052], [7.283, 5.525, 13.724], [11.068, 5.351, 12.569], [6.999, 12.123, 3.035], [11.95, 2.701, 5.298]], "Te": [[13.177, 11.788, 10.879], [2.045, 9.747, 11.57], [9.09, 11.58, 10.796], [6.958, 8.415, 1.892], [10.447, 4.654, 6.992], [3.545, 7.36, 3.846], [6.123, 7.971, 10.169], [14.392, 0.84, 3.136], [10.118, 11.154, 3.736], [7.299, 13.834, 7.923], [3.931, 3.98, 10.656], [14.107, 2.868, 8.258], [4.007, 3.906, 6.455], [2.041, 11.893, 8.015], [10.365, 1.291, 9.536], [12.995, 10.295, 6.702], [1.377, 2.327, 14.136], [4.358, 13.552, 2.947], [9.044, 1.063, 13.652], [13.512, 12.012, 0.761], [11.195, 3.0, 0.028]]}}, "structure_as_vasp_had_left_it": {"cubic_cell_side_angstrom": 14.552, "positions_angstrom": {"S": [[2.358, 8.254, 7.951], [7.71, 3.756, 1.162], [8.686, 4.649, 11.638], [7.219, 10.98, 5.436], [12.63, 7.099, 1.011], [1.689, 11.354, 3.481], [6.877, 2.973, 8.658], [9.46, 6.698, 14.262], [10.79, 9.935, 13.967], [13.017, 4.212, 3.47], [13.014, 1.957, 11.842], [0.246, 6.264, 5.98], [1.073, 5.381, 1.745], [10.359, 7.797, 10.93], [7.689, 14.489, 3.795], [10.636, 14.449, 5.925], [11.316, 7.354, 4.31], [9.492, 8.606, 7.478], [9.852, 2.581, 3.884]], "Sb": [[7.998, 2.278, 11.007], [13.531, 6.793, 3.313], [5.313, 7.842, 6.04], [1.838, 8.303, 0.722], [11.791, 4.0, 9.464], [0.267, 13.447, 6.732], [3.311, 10.782, 0.29], [3.443, 4.304, 0.301], [0.815, 2.717, 11.338], [4.36, 14.3, 6.308], [7.85, 8.057, 4.637], [13.563, 14.547, 9.133], [4.938, 10.721, 6.469], [4.728, 11.827, 10.909], [6.322, 5.178, 7.558], [0.316, 6.057, 12.11], [4.253, 0.41, 13.307], [13.472, 6.721, 9.662], [1.251, 13.038, 1.701], [5.858, 0.613, 1.191], [6.536, 10.538, 9.042], [14.462, 8.705, 13.185], [9.905, 4.405, 2.164], [10.06, 12.166, 0.213], [4.497, 9.919, 2.817], [12.855, 12.322, 4.737], [10.106, 14.498, 3.472], [1.315, 5.975, 8.211], [4.269, 2.468, 2.899], [7.13, 12.397, 14.31], [7.72, 5.136, 4.93], [0.68, 12.972, 12.514], [3.988, 6.957, 13.917], [9.219, 12.257, 6.592], [13.352, 0.311, 13.679], [5.58, 10.136, 13.146], [1.632, 0.078, 10.338], [3.032, 6.67, 11.203], [1.786, 1.111, 5.73], [3.298, 1.692, 8.182], [5.671, 5.04, 2.646], [0.406, 9.834, 9.223], [5.275, 3.055, 12.942], [6.557, 13.863, 11.875], [10.793, 13.619, 12.374], [5.838, 1.975, 5.266]], "Sn": [[11.88, 7.369, 6.78], [13.923, 4.606, 0.058], [10.926, 9.872, 9.311], [8.726, 9.091, 12.518], [13.995, 10.146, 3.149], [0.792, 3.046, 3.144], [1.239, 8.625, 5.642], [10.4, 8.374, 1.555], [8.707, 6.761, 9.132], [8.631, 1.769, 7.052], [7.225, 5.474, 13.756], [11.005, 5.447, 12.57], [7.192, 12.111, 3.018], [12.05, 2.707, 5.337]], "Te": [[13.234, 11.744, 10.826], [2.086, 9.714, 11.595], [9.058, 11.64, 10.753], [6.881, 8.556, 1.916], [10.428, 4.608, 7.003], [3.602, 7.206, 3.824], [6.129, 7.953, 10.155], [13.874, 0.225, 3.102], [10.155, 11.356, 3.787], [7.191, 13.835, 7.876], [3.851, 3.954, 10.678], [14.168, 2.86, 8.421], [3.984, 3.944, 6.351], [2.173, 11.801, 8.021], [10.291, 1.266, 9.515], [13.126, 10.142, 6.721], [1.194, 2.21, 14.337], [4.398, 13.462, 2.942], [9.092, 1.048, 13.669], [13.634, 11.539, 0.61], [11.268, 3.034, 0.038]]}}, "notes_on_the_results": {"why_null": "Values of youngs_modulus_gpa, bulk_modulus_gpa and shear_modulus_gpa that aren't known to be sound are left out."}, "run_times": ["melt and quench on a learned NEP in LAMMPS, and an anneal on PET-MAD-S 1.6, 6 runs (100 atoms): 900 to 1,447 s each on 4 vCPUs (AMD EPYC).", "r²SCAN+rVV10 relaxation in our DFT code, 6 runs (100 atoms): 83 to 310 s each on 8 vCPUs (AMD EPYC, Intel Xeon).", "r²SCAN optical spectrum and HSE06 levels in our DFT code, 6 runs (100 atoms): 139 to 177 s each on 16 vCPUs (AMD EPYC, Intel Xeon)."]}